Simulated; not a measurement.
{"fragment": "Zr(cyclo[C(CH2)CHCHCHCH])", "formula": "ZrC6H6", "face": "ZrSi₂(021)", "about": "Part of a network of reactions for the thermal atomic layer deposition of ZrSi2 on itself. The slab was cut from the crystal at rev-vdW-DF2's lattice (a = 3.698, b = 14.789, c = 3.674 Å), and is 8.9 Å thick, with its lowest 56% of atoms held and Si outermost. In rev-vdW-DF2 it had the lowest surface energy, by only 2.8%, of 36 endings of 9 low-index faces that aren't polar, each in its smallest cell, at chemical potentials midway between those of the film's equilibria with its two neighbouring solids. In rev-vdW-DF2's tests of this slab with Cl, CO and an adatom, a finer k-mesh than the energies' moved an energy of adsorption by up to 0.02 eV (1.3%), a wider cell (where the site was the same) by 0.03 eV (2.3%), and more held layers by 0.10 eV (7.1%), where the percentages are of those energies' mean size. By rev-vdW-DF2's static energies this ending would take up more Si even at the film's Si-poor limit, so a lone fragment here binds to a face that would probably be partly covered.", "method": "Plane-wave PAW DFT. rev-vdW-DF2 made the structures and vibrations, from starts that learned potentials proposed, and r²SCAN+rVV10, optB88-vdW and RPBE are single points on those structures. optB88-vdW is close kin to rev-vdW-DF2, so their agreement shows little, and RPBE has no dispersion, so it binds large fragments too weakly. A star marks what is adsorbed. Each fragment is alone in its cell on a clean face, where a film that grows is crowded and rough. Energies are electronic, with no zero-point energy unless they say so. The slab is Zr18Si36, with its lowest 30 atoms held, in a cell of 0.92 nm² by 25 Å, with a dipole correction. Its k-mesh is 2×2 shifted for structures and 3×3 for energies, which are extrapolated from a Gaussian smearing of 0.2 eV. Each energy had a search for lower electronic states. rev-vdW-DF2's also tested for a magnet, and the other methods have spin only where it found one. Free molecules and solids were relaxed in rev-vdW-DF2 too, in cells and meshes of their own, and each method has one cutoff for them and the slab. Atoms count as bonded within 1.22 times the sum of their covalent radii plus 0.1 Å, and hollows of different stacking aren't told apart. Wavenumbers are with the slab held still, so by the reduced mass the stretch of a bond to one of its atoms is too low, by up to about half where that atom is much the lighter.", "search": "The learned potential PET-MAD relaxed 112 starts, which were made by docking it at random sites. It then tried 96 changes to the lowest. Another learned potential relaxed 144 more starts. DFT relaxed 2 of the proposed structures.", "known_errors": ["Against 9 binding energies of H, O and small molecules on Ru, Rh and Ir, derived from measurements, the mean absolute error was 0.33 eV (29% of the mean size) in rev-vdW-DF2, 0.49 (43%) in r²SCAN+rVV10, 0.33 (29%) in optB88-vdW and 0.29 (25%) in RPBE. In rev-vdW-DF2, all of them were too strong. RPBE's error is mostly that of NH₃ and two alkanes, which it binds too weakly or not at all. In rev-vdW-DF2, 7 differences between them of over 0.2 eV (0.61 on average) were 25% off, and 100% had the right sign. So rev-vdW-DF2 missed our pass mark (0.2 eV and 25%, with differences under 50% off and 85% right in sign). Trends between faces are barely tested. No measured case had a halogen, a precursor or a large ligand, or was on Mo or a compound.", "In all 26 whole reactions that were checked against tabulated enthalpies (of metal halides, carbonyls and RuO₄), all four methods put the way from the gaseous precursor to the film too far uphill, by a mean 1.6 to 1.9 eV a molecule (47% to 57% of the mean size). Their spread doesn't show this error, and how it's shared among the steps is unknown.", "A random 75 early fragments were searched again, about three times as hard and from another seed. In rev-vdW-DF2 that found a state over 0.1 eV lower (3% of a mean formation energy) in 6 of them, by at most 0.8 eV. The larger ones among them had had about 50 to 65 starts on PET-MAD, where later ones have 112."], "first_starts_that_became_something_else_on_PET-MAD": {"ZrH(cyclo[C(CH2)CHCCHCH])*": 1, "Zr(cyclo[C(CH2)CCHCHCH])* + H*": 1}, "formation_energy_eV": {"reaction": "Zr(solid) + 6 CH4(g) → Zr(cyclo[C(CH2)CHCHCHCH])* + 9 H2(g)", "rev-vdW-DF2": 3.59, "r²SCAN+rVV10": 4.16, "optB88-vdW": 3.59, "RPBE": 5.14, "range": "1.55 eV, 38% of their mean size (0.57 eV without RPBE)", "signs": "agree"}, "in_rev-vdW-DF2": {"bonded": "Zr to 4 Si and 2 Zr; C to 1 Si", "bonds_to_the_slab_Å": {"Zr1–Si(s)": [2.67, 2.67, 2.87, 2.98], "Zr1–Zr(s)": [3.12, 3.12], "C2–Si(s)": [1.95]}, "own_bonds_Å": {"Zr1–C5": 2.56, "C2–C5": 1.5, "Zr1–C6": 2.51, "C5–C6": 1.43, "Zr1–C8": 2.48, "C6–C8": 1.43, "Zr1–C10": 2.47, "C8–C10": 1.42, "Zr1–C12": 2.5, "C5–C12": 1.43, "C10–C12": 1.43}, "bader_charge_e": 0.33, "bader_charges_e": {"Zr1": 1.4, "C2": -0.56, "C5": -0.11, "C6": -0.17, "C8": -0.16, "C10": -0.17, "C12": -0.17}, "work_function_eV": {"clean": 4.95, "with_it": 4.37}, "d_band_centre_of_the_bonded_atoms_when_clean_eV": 1.31, "largest_move_of_a_slab_atom_Å": 0.33, "poses_and_their_eV_above_it_on_the_structures_mesh": [["Zr to 4 Si and 2 Zr; C to 1 Si", 0.0], ["Zr to 4 Si and 3 Zr; C to 1 Si", 0.39]], "structure_Å": "Zr1 0.00 0.00 0.85; C2 -2.70 1.80 2.11; H3 -3.66 1.35 2.41; H4 -2.68 2.86 2.41; C5 -1.52 1.04 2.62; C6 -0.20 1.55 2.80; H7 0.09 2.60 2.69; C8 0.66 0.48 3.19; H9 1.71 0.56 3.43; C10 -0.12 -0.71 3.21; H11 0.23 -1.71 3.48; C12 -1.46 -0.37 2.85; H13 -2.30 -1.06 2.77; Si(s) 0.46 -0.31 -1.97; Zr(s) -2.25 -0.82 -1.16; Zr(s) -0.09 2.38 -1.16; Si(s) 2.21 0.85 -0.38; Si(s) 0.04 -2.38 -0.38; Si(s) -2.42 1.62 0.19"}, "run_times": ["a search for a fragment's poses with the learned potential PET-MAD (67 atoms): 479 s on 16 vCPUs (AMD EPYC).", "relaxations with a learned potential, and not DFT (67 atoms): 25 s on one shared H100.", "rev-vdW-DF2 relaxation of a slab, 3 runs (54 to 67 atoms): 18 to 145 s each on 16 vCPUs (AMD EPYC, Intel Xeon).", "rev-vdW-DF2 single point on a slab, with a search for lower electronic states, 3 runs (54 to 67 atoms): 11 to 346 s each on 16 vCPUs (AMD EPYC, Intel Xeon).", "r²SCAN+rVV10 single point on a slab, with a search for lower electronic states, 2 runs (54 to 67 atoms): 96 to 105 s each on 16 vCPUs (AMD EPYC, Intel Xeon).", "optB88-vdW single point on a slab, with a search for lower electronic states, 2 runs (54 to 67 atoms): 50 to 51 s each on 16 vCPUs (Intel Xeon).", "RPBE single point on a slab, with a search for lower electronic states, 2 runs (54 to 67 atoms): 16 to 24 s each on 16 vCPUs (AMD EPYC, Intel Xeon).", "rev-vdW-DF2 force constants of an adsorbate by finite differences in the DFT code, 3 runs (67 atoms): 354 to 662 s each on 16 vCPUs (Intel Xeon)."]}